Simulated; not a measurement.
{"formula": "In2AsP", "space_group": "I-42d", "property": "point defect", "of": {"defect": "interstitial P"}, "method": {"name": "r²SCAN+rVV10 supercell at one k-point, searched from several starting structures in PBEsol, corrected for its size, and set against HSE06's band edges", "program": "VASP 6.6.1, with our DFT code for the band edges and the permittivity, and pydefect 0.10.1 for the correction", "known_error": "This sort of defect wasn't checked systematically, but donors' levels deeper than 0.1 eV were 0.4 eV from measured ones on average, and anion vacancies' 0.6 eV; formation energies were 0.5 eV off for Schottky and Frenkel pairs, nearly all in halides, and a like calculation of neutral oxygen vacancies was 0.8 eV off."}, "notes": ["Charges from +1 to −3 were calculated, in a supercell of 48 atoms whose images lie 11.2 Å apart. There, at one mean-value k-point, away from Γ, VASP relaxed 17 defect structures with PBEsol, and then, with r²SCAN+rVV10, the best at each charge that the defect held. A relaxation stops, often at its first step in the second functional, once it is predicted to gain under 4 meV more in the first or 8 meV in the second, and that gain is counted. One that runs out of steps may have up to 50 meV left. The size correction (after Kumagai and Oba) uses a static permittivity of 13.9.", "Each charge's spin was chosen in PBEsol, at a k-point that splits degenerate levels, so a higher one may be the true one. Only its likeliest places were calculated, so a lower one may have been missed. Only the nearest neighbours are listed, so longer bonds may be left out."], "caution": "Some of these results are doubtful; see the notes after them.", "structure": {"cell": {"a": 5.984, "c": 11.958}, "sites": [["In", "8d", 0.2606, 0.25, 0.125], ["As", "4a", 0, 0, 0], ["P", "4b", 0, 0, 0.5]], "relaxed_in": "r²SCAN+rVV10", "starting_structure": "a calculated one from the Alexandria database"}, "values": {"host_band_gap_eV": 0.91, "stable_charges": [1, 0], "transition_levels": [{"charges": "+1/0", "above_valence_band_eV": 0.69, "below_conduction_band_eV": 0.22}], "formation_energy_with_fermi_level_at_valence_band_top_eV": {"+1": 2.09, "0": 2.78, "-1": 3.78}, "formation_energy_with_fermi_level_in_mid_gap_eV": 2.54, "growth_for_these_energies": {"favours_the_defect": "most", "chemical_potentials_from_elements_at_0_K_eV": {"P": 0.0}, "in_equilibrium_with": ["elemental P"]}, "opposite_growth": {"chemical_potentials_from_elements_at_0_K_eV": {"P": -0.7}, "in_equilibrium_with": ["elemental In", "solid InAs from the Materials Project"], "adds_to_formation_energy_eV": 0.71}, "unpaired_electrons": {"+1": 0, "0": 1}, "capture_of_a_carrier": {"charge_before": 0, "captures": "hole", "zero_phonon_line_eV": 0.69, "relaxation_energy_eV": 0.57, "mean_phonon_energy_meV": null, "huang_rhys_factor": null, "classical_barrier_to_nonradiative_capture_eV": null, "emission_peak_if_radiative_eV": null, "emission_width_at_300_K_eV": null}}, "ground_state": {"method": "r²SCAN+rVV10", "program": "our DFT code", "energy_above_hull_meV_per_atom": 2, "magnetic_order": "none"}, "notes_on_the_results": {"notes": ["Aligned by the mean electrostatic potential, HSE06's valence-band top lies 0.18 eV below r²SCAN+rVV10's, and its conduction-band bottom 0.14 eV above r²SCAN+rVV10's, whose gap is 0.59 eV with the supercell's settings. Unless it is said below, a deep level stays put while those edges move, so its depth changes by that edge's shift.", "No negative state was found to be stable in the gap (though the crossing (0/−1) lies only 0.09 eV inside the conduction band).", "At a charge of 0, with one unpaired electron and 67% of the atoms' spin on two P, it has 1 P at 2.13 Å and 1 In at 2.48 Å, and one P atom has moved 1.1 Å away from it. At a charge of +1, it has 2 As at 2.33 to 2.36 Å and 1 In at 2.45 Å, and one In atom has moved 0.9 Å away from it.", "These energies put the crystal 2 meV per atom above its competing phases of other formulas, which is within the functional's error, so it is taken as level with them, which narrows the chemical potentials' range or fixes them.", "At a charge of 0 the defect can capture a hole from the valence-band top, which frees 0.69 eV. The atoms then rearrange, by 40.1 amu^½ Å in mass-weighted distance, and give 0.57 eV to phonons, so the emission peaks at 0.12 eV. Of that relaxation, 0.04 eV is the correction for the cell's size, mostly for the ions' polarisation beyond it. The motion and its forces are only those within the cell. An atom moves by 1.5 Å or more, so that distance is too long if a like site lies nearer. By the forces that set off that motion, the phonons' mean energy is 16 meV, and so the Huang–Rhys factor is 37. That makes the band 0.22 eV wide at half its height in the cold, and 0.41 eV at 300 K. The two states' parabolas cross 0.01 eV up, which is the classical barrier to capture without light. Any error in HSE06's gap passes into these energies. One pair of parabolas doesn't describe so long a move, so the phonons' energy, the Huang–Rhys factor and the barrier can't be trusted. By these energies so much of what the capture frees goes to phonons that it would hardly give light, so its peak and width are only for information. In our tests in GaN, this method's emission peaks were 0.15 to 0.9 eV too low.", "With the Fermi level at the valence-band top, the formation energy is 7.02 eV at a charge of −2 and 8.77 eV at −3. By these runs those charges are never stable, and in a larger cell the defect may not keep them.", "The remaining notes are on the crystal's structure and ground state.", "At its size, the gap in r²SCAN+rVV10 is typically 20 to 40% too narrow, by our tests, and can be under half the real one."]}, "run_times": {"this_property": ["Our DFT code, r²SCAN single point, 2 runs (8 atoms): 8 s (75 k-points) and 11 s (200 k-points) on 4 vCPUs (AMD EPYC).", "Our DFT code, r²SCAN single point with band energies, 3 runs (8 atoms): from 8 s (147 k-points, bands at 3 k-points) to 22 s (147 k-points, bands at 70 k-points) on 4 vCPUs (AMD EPYC), summing to 42 s.", "Our DFT code, HSE06 single point (8 atoms, 75 k-points): 27 s on 16 vCPUs (AMD EPYC).", "Our DFT code, r²SCAN DFPT Γ-point phonons, permittivity and Born charges with their ground state (8 atoms, 200 k-points, further k-points of its own for the field's response): 44 s on 16 vCPUs (AMD EPYC).", "pydefect, finite-size charge corrections, 24 runs: 2 to 4 s each on 4 vCPUs, summing to 61 s.", "Its runs, timed or not, include those on the perfect crystal, and any on an element, but not those behind its hull of competing phases."]}}